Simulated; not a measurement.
{"formula": "C13H23BN2", "space_group": "P2_1", "property": "band gap", "method": {"name": "HSE06, without phonons or spin–orbit coupling, but for the values that name the coupling", "program": "dft", "known_error": "In our tests on crystals of molecules or rare-gas atoms, HSE06's gap was 2 to 4.6 eV narrower than our G₀W₀'s and 3.8 narrower than one measured band gap, though 0.3 above one edge of absorption."}, "notes": ["Coordinates of k are in the reciprocal axes of the conventional cell."], "values": {"band_gap_eV": 5.22, "gap_type": "indirect, but nearly direct", "valence_top_at": "zone-boundary point k = (0.5, 0, 0)", "conduction_bottom_at": "zone-boundary point k = (0.5, 0, −0.5)", "least_direct_gap_eV": 5.24, "least_direct_gap_at": "zone-boundary point k = (0.5, 0, −0.5)", "band_gap_with_spin_orbit_eV": 5.22}, "structure": {"cell": {"a": 9.077, "b": 6.896, "c": 9.414, "beta": 101.15}, "sites": [["C", "2a", 0.0039, 0, 0.4308], ["C", "2a", 0.0826, 0.4557, 0.3619], ["C", "2a", 0.1242, 0.9985, 0.5409], ["C", "2a", 0.165, 0.951, 0.808], ["C", "2a", 0.1591, 0.5649, 0.1072], ["C", "2a", 0.2118, 0.468, 0.9788], ["C", "2a", 0.2509, 0.7516, 0.1551], ["C", "2a", 0.2716, 0.4672, 0.5944], ["C", "2a", 0.3513, 0.7374, 0.3051], ["C", "2a", 0.3576, 0.3637, 0.2831], ["C", "2a", 0.374, 0.3961, 0.016], ["C", "2a", 0.4045, 0.2681, 0.1507], ["C", "2a", 0.4481, 0.5539, 0.326], ["H", "2a", -0.0035, 0.0189, 0.316], ["H", "2a", 0.0422, 0.6081, 0.0674], ["H", "2a", 0.1056, 0.8665, 0.8764], ["H", "2a", 0.1146, 0.2515, 0.1871], ["H", "2a", 0.136, 0.3461, 0.9425], ["H", "2a", 0.1757, 0.8761, 0.1546], ["H", "2a", 0.2013, 0.5691, 0.8873], ["H", "2a", 0.2423, 0.0143, 0.5416], ["H", "2a", 0.1941, 0.0919, 0.8582], ["H", "2a", 0.2677, 0.8763, 0.7961], ["H", "2a", 0.2659, 0.4083, 0.7005], ["H", "2a", 0.2792, 0.7391, 0.3859], ["H", "2a", 0.321, 0.6122, 0.608], ["H", "2a", 0.3219, 0.7877, 0.0765], ["H", "2a", 0.3415, 0.3748, 0.5421], ["H", "2a", 0.3432, 0.1313, 0.1278], ["H", "2a", 0.3872, 0.258, 0.3715], ["H", "2a", 0.4037, 0.3177, 0.924], ["H", "2a", 0.4217, 0.8675, 0.3256], ["H", "2a", 0.4495, 0.5217, 0.0322], ["H", "2a", 0.4634, 0.0688, 0.7382], ["H", "2a", 0.4756, 0.7295, 0.8256], ["H", "2a", 0.5068, 0.5473, 0.4393], ["B", "2a", 0.1768, 0.4029, 0.2381], ["N", "2a", 0.0695, 0.9719, 0.6663], ["N", "2a", 0.121, 0.4742, 0.508]], "relaxed_in": "r²SCAN+rVV10", "starting_structure": "a measured one from the Crystallography Open Database"}, "ground_state": {"method": "r²SCAN+rVV10", "program": "dft", "energy_above_hull_meV_per_atom": 170, "band_gap_eV": 4.25, "magnetic_order": "none"}, "notes_on_the_results": {"notes": ["Spin–orbit coupling doesn't change the gap in r²SCAN on this structure, and so is taken not to change HSE06's.", "The remaining notes are on the crystal's structure and ground state.", "Its volume ends 6% smaller than in the measured structure from which it began. The calculation leaves out thermal and zero-point expansion."]}, "run_times": {"this_property": ["HSE06 single point with band energies (78 atoms, 12 k-points, bands at 6 k-points): 23 s on 16 vCPUs (AMD EPYC).", "r²SCAN single point, 2 runs (78 atoms): 7 s (18 k-points) and 18 s (64 k-points) on 16 vCPUs (AMD EPYC).", "r²SCAN single point with band energies, 2 runs (78 atoms, 18 k-points): 18 s (bands at 33 k-points) and 28 s (bands at 68 k-points) on 16 vCPUs (AMD EPYC).", "r²SCAN+SOC single point with band energies (78 atoms, 18 k-points, with a search for the band edges over many further k-points): 6.6 min on 16 vCPUs (Intel Xeon).", "Together these used 2.2 vCPU-hours.", "Of these, the runs added for a study of the band edges with spin–orbit coupling (methods run: r²SCAN, r²SCAN+SOC) used 2.1 vCPU-hours.", "A calculation may also rest on runs that weren't added for it."]}}